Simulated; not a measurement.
{"formula": "CsSbO3", "space_group": "R-3", "property": "Bader charges", "method": {"name": "r²SCAN+rVV10, with Bader's analysis of the density", "program": "our DFT code", "known_error": "In our tests on over 100 crystals, our DFT code's and VASP's mean charges of an element differed by 0.01 e in the median, and by about 0.3 e at most, in perchlorates, where our DFT code's match a calculation with all the electrons."}, "notes": ["A Bader charge is not an oxidation state: in a salt it's usually smaller, and in an alloy it also counts how the atoms share the space.", "Our own script averages the atoms' charges, and gives any maximum of the density on a bond between two like atoms of a non-metal or metalloid to those atoms.", "The values leave out spin–orbit coupling.", "The remaining notes are on the crystal's structure and ground state.", "The gap in r²SCAN+rVV10 is typically 20 to 30% too narrow, by our tests."], "caution": "The crystal's structure or ground state is in some doubt; see the notes after the results.", "values": {"mean_charges_e": {"Cs": 0.87, "Sb": 3.0, "O": -1.29}, "mean_basin_volumes_Å3": {"Cs": 32.8, "Sb": 9.7, "O": 16.0}}, "structure": {"cell": {"a": 5.462, "c": 21.493}, "sites": [["Cs", "6c", 0, 0, 0.13], ["Sb", "6c", 0, 0, 0.3339], ["O", "18f", -0.0015, 0.4093, 0.0535]], "relaxed_in": "r²SCAN+rVV10", "starting_structure": "a calculated one, made by putting other elements into a structure from the Materials Project or the Crystallography Open Database and relaxing it with the learned potential PET-OMat"}, "ground_state": {"method": "r²SCAN+rVV10", "program": "our DFT code", "energy_above_hull_meV_per_atom": 0, "magnetic_order": "none"}, "notes_on_the_results": {"notes": ["The basins leave out 2% of the cell, where the density is under 0.001 electrons per bohr³.", "The remaining notes are on the crystal's structure and ground state.", "The crystal's relaxation moved far from the starting structure.", "The crystal's strongest bonds, judged by their lengths, formed layers before its relaxation, and now form a three-dimensional network."]}, "run_times": {"this_property": ["Our DFT code, r²SCAN+rVV10 single point with Bader charges (10 atoms, 196 k-points): 37 s on 4 vCPUs (Intel Xeon)."]}}